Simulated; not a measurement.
{"formula": "BaGaAl3", "space_group": "I4mm", "property": "orbital make-up of the electronic states", "method": {"name": "r²SCAN, with Löwdin's projections of the states", "program": "our DFT code", "known_error": "In our tests on 61 crystals, our DFT code and VASP agreed within 0.05 eV on a centre and 1 point on a share nine times in ten, but another choice of orbitals often changes a share by 10 to 60% of itself, and typically moves a centre by 0.1 eV, or by 0.3 for an early metal's d and 0.7 for a metal's p."}, "notes": ["Our DFT code projects the states on free atoms' orbitals, made orthogonal by Löwdin's method, and our own script averages over energy, so counts and shares are approximate.", "A shell's centre is the mean energy of the middle 80% of its filled states, over all its element's atoms, and its marks are the means around their 10% and 90% points. Its count includes its share of the bonds, so a formally empty shell has one too.", "Energies are from the Fermi level, and states are counted down to −17 eV. A shell may have gaps between its marks, so its centre is a mean and needn't be a level. Weight in a distant band can pull a mark far out, and the centre too.", "Densities of states are of both spins, and are converged to about 5%, except beside narrow peaks and in dips. Those at the Fermi level are averaged over about 0.1 eV, so beside a steep edge they take in its tail.", "The rest of the states lies in shells that aren't named, such as most elements' outer s, or in no orbital, as between the atoms. Most metals' empty p shells aren't projected on, so their neighbours' counts and shares take in part of that weight.", "The empty d shell of Ba is projected on for the shares, and not for the counts.", "The d shell of Ba is wide enough to take in part of the neighbours' states, so its weight at the Fermi level can be too high.", "These states are calculated without spin–orbit coupling, which would split Ba 5p."], "structure": {"cell": {"a": 4.532, "c": 11.189}, "sites": [["Ba", "2a", 0, 0, 0], ["Ga", "2a", 0, 0, 0.3826], ["Al", "2a", 0, 0, 0.6202], ["Al", "4b", 0, 0.5, 0.2528]], "relaxed_in": "r²SCAN", "starting_structure": "a calculated one from the Alexandria database"}, "values": {"filled_shells": {"Ba 5p": {"electrons_per_atom": 5.9, "centre_eV": -13.7, "lower_mark_eV": -13.9, "upper_mark_eV": -12.3}, "Ga 4s": {"electrons_per_atom": 1.1, "centre_eV": -6.83, "lower_mark_eV": -8.9, "upper_mark_eV": -3.2}, "Ga 4p": {"electrons_per_atom": 2.6, "centre_eV": -2.89, "lower_mark_eV": -7.1, "upper_mark_eV": -0.9}, "Al 3p": {"electrons_per_atom": 2.3, "centre_eV": -3.21, "lower_mark_eV": -8.1, "upper_mark_eV": -0.9}}, "states_at_the_fermi_level_per_eV_per_atom": 0.24, "mean_states_per_eV_per_atom_in_ranges_from_the_fermi_level": {"−1.5 to 0 eV": 0.34, "−0.3 to 0 eV": 0.19, "0 to 0.3 eV": 0.27, "0 to 1.5 eV": 0.39}, "shares_at_the_fermi_level_percent": {"Al 3p": 43, "Ba 5d": 20, "Ga 4p": 16, "Ga 4s": 2, "the rest": 19}, "states_at_the_fermi_level_per_eV_per_atom_of_its_element": {"Ba 5d": 0.24, "Ga 4s": 0.025, "Ga 4p": 0.19, "Al 3p": 0.17}}, "ground_state": {"method": "r²SCAN", "program": "our DFT code", "energy_above_hull_meV_per_atom": 0, "magnetic_order": "none"}, "notes_on_the_results": {"notes": ["Within 1.5 eV of the Fermi level the density of states, per eV and atom and averaged over about 0.1 eV, is highest (0.54) at the lower end of that range. Within 1.5 eV of the Fermi level it is lowest (0.18) at −0.15 eV."]}, "run_times": {"this_property": ["Our DFT code, r²SCAN single point with density of states, 2 runs (5 atoms, 9×9×9 k-mesh, 16×16×16 k-mesh for the density of states): 33 to 53 s each on 4 vCPUs (AMD EPYC).", "Of these, the runs added for the analysis of the shells (methods run: r²SCAN) used 2.2 vCPU-minutes.", "Of these, the runs added for the analysis of the Fermi level (methods run: r²SCAN) used 3.5 vCPU-minutes.", "A calculation may also rest on runs that weren't added for it."]}}